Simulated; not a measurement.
{"material": "amorphous Sb₃₀Ge₂₆Se₄₄", "family": "selector and phase-change alloys", "design": {"base": "Se", "second": "Sb", "second_percent": 30, "third": "Ge", "third_percent": 26, "fourth": null, "fourth_percent": 0}, "nominal_atomic_percent": {"Ge": 26.0, "Sb": 30.0, "Se": 44.0}, "method": "One cell of this glass, which learned potentials quenched from the melt and DFT then relaxed. One cell's values scatter about the glass's. The melts were cooled under a load, which was chosen to bring six trial glasses near their measured densities. So fast a quench leaves more disorder than a real glass has, and the composition may really crystallise or unmix. VASP then calculated the cells in r²SCAN+rVV10 at one k-point, without spin. A cell counts as relaxed if no force is over 0.15 eV/Å. A learned potential proposes how the ions follow a strain or a field, and directions in which it slides are pinned. That can leave one cell's modulus a fifth too high. The moduli are Voigt's averages, an upper bound. Neighbours are counted within 0.4 Å of the sum of their covalent radii but not across four-membered rings, and their means are over the atoms. The mean bond length averages each kind of bond's median. The formation energy is from the elements' crystals and molecules, whose runs had their own cutoff and k-meshes, with no correction. The electrons' responses are plain r²SCAN's. The spectrum is of independent electrons on a finer mesh, with the empty bands raised by HSE06's shift. Tauc's line is fitted where α is 100,000 to 400,000 per cm. The index is at 1550 nm, from that spectrum alone. The index leaves out the defects' absorption, below the Tauc gap or under 0.25 eV in r²SCAN. A nearly gapless cell's index can be a fifth from the others'.", "check_against_measurements": {"summary": "Against measurements on chalcogenide films and glasses, this method's mean error, and its root-mean-square error in a change, were: density 3% low and 4% (32 cases, and 1 with no value); Young's modulus 14% low and 20% (32 cases); index 7% high and 11% (18 cases); dielectric constant κ 4% high and 24% (8 cases, and 2 with no value); Tauc gap 22% low and 29% (27 cases). Over amorphous materials of all sorts, they were 1% high and 2% for 50 bond lengths, and 1% high and 13% for 53 coordination numbers. Between like materials the Tauc gap did no better than predicting no change. There were too few cases to judge dielectric constant κ. No formation energy or thermal conductivity was compared.", "properties": {"density": {"bar": "met", "least_change_taken_as_resolved": "10%"}, "Young's modulus": {"bar": "missed, with an error in a change of 20%, against a bar of 13% and 44% for predicting no change", "least_change_taken_as_resolved": "22%"}, "refractive index": {"bar": "missed, with an error in a change of 11%, against a bar of 3.5% and 22% for predicting no change", "least_change_taken_as_resolved": "13%"}, "mean bond length": {"bar": "missed, with an error in a change of 2.7% among films, against a bar of 2% and 22% for predicting no change", "least_change_taken_as_resolved": "4%"}, "mean coordination number": {"bar": "missed, with an error in a change of 13% (15% among films), against a bar of 10% and 69% for predicting no change", "least_change_taken_as_resolved": "17%"}}, "failed": {"Tauc gap, between like materials": "an error in a change of 29%, against a bar of 9% and 24% for predicting no change"}}, "atoms_in_the_cell": {"Ge": 26, "Sb": 30, "Se": 44}, "density_g_per_cm3": 5.157, "youngs_modulus_gpa": 28.461, "mean_coordination": 2.92, "mean_bond_length_angstrom": 2.59, "formation_energy_ev_per_atom": -0.091, "refractive_index": 4.096, "tauc_gap_ev": 0.623, "bulk_modulus_gpa": 18.984, "shear_modulus_gpa": 11.383, "hse06_gap_between_levels_at_gamma_ev": 0.769, "failures": ["It gave no response to a field. Its ε∞ was very uneven or far too large, as a level in the gap can make it, and is left out."], "structure_from_the_learned_potential": {"cubic_cell_side_angstrom": 14.111, "positions_angstrom": {"Ge": [[13.006, 3.093, 0.035], [7.388, 7.408, 6.189], [12.117, 1.495, 10.291], [0.733, 2.954, 8.42], [8.669, 7.309, 2.834], [5.677, 2.182, 11.291], [0.59, 6.903, 13.37], [7.417, 9.044, 1.59], [1.281, 2.388, 2.951], [5.454, 0.048, 4.617], [9.007, 10.591, 0.512], [5.453, 10.623, 4.078], [8.638, 8.454, 8.968], [5.466, 1.668, 7.867], [8.01, 13.964, 1.249], [13.099, 0.601, 6.179], [13.059, 3.04, 6.696], [5.467, 6.717, 7.571], [8.717, 11.634, 12.404], [2.256, 2.074, 5.227], [11.849, 13.361, 13.544], [11.002, 1.631, 13.647], [5.178, 11.098, 11.65], [9.435, 7.187, 13.66], [9.621, 2.245, 6.624], [8.718, 9.366, 5.487]], "Sb": [[1.777, 7.838, 1.49], [1.828, 7.128, 9.361], [4.714, 6.189, 11.74], [4.468, 0.705, 0.434], [7.698, 2.942, 3.799], [3.737, 9.018, 12.547], [1.923, 4.921, 2.517], [13.455, 11.529, 0.708], [1.09, 8.887, 5.606], [0.895, 2.241, 12.562], [13.528, 3.78, 10.555], [5.615, 12.202, 14.071], [1.963, 5.403, 11.677], [12.845, 7.541, 6.564], [13.992, 5.139, 5.245], [1.505, 13.847, 6.297], [3.002, 3.693, 7.267], [12.033, 13.634, 8.367], [2.879, 10.635, 0.639], [12.595, 10.629, 7.532], [2.977, 6.422, 6.305], [7.218, 4.938, 8.846], [1.483, 9.608, 10.831], [12.413, 5.646, 2.946], [1.583, 0.497, 1.071], [9.509, 13.667, 6.944], [11.302, 13.571, 4.625], [5.53, 4.955, 0.116], [5.815, 10.673, 8.072], [10.242, 6.211, 11.288]], "Se": [[7.007, 1.041, 9.693], [9.362, 1.934, 1.203], [4.972, 8.423, 9.175], [10.925, 12.102, 11.658], [10.011, 12.44, 1.566], [12.988, 2.721, 2.446], [9.327, 5.588, 1.358], [13.428, 6.703, 8.943], [10.39, 8.358, 4.086], [4.383, 12.571, 3.236], [1.55, 0.693, 8.744], [7.264, 3.048, 6.457], [7.776, 0.325, 4.137], [4.43, 2.092, 4.066], [5.237, 13.534, 6.856], [10.2, 3.097, 4.457], [5.174, 8.969, 2.387], [4.132, 11.942, 9.656], [3.892, 0.775, 11.999], [3.202, 3.809, 0.452], [10.626, 8.582, 10.368], [6.912, 3.019, 13.131], [12.51, 11.251, 5.016], [9.613, 10.37, 7.388], [13.623, 8.728, 12.323], [10.769, 9.004, 0.368], [10.077, 1.982, 11.487], [4.35, 9.829, 5.978], [3.947, 5.587, 3.956], [7.146, 6.121, 4.205], [7.597, 13.68, 12.766], [13.553, 0.117, 11.821], [7.76, 11.147, 4.206], [1.299, 12.016, 13.182], [7.152, 8.003, 13.58], [1.173, 10.538, 7.586], [7.385, 10.463, 10.809], [4.703, 3.998, 10.096], [0.485, 12.844, 2.661], [12.705, 5.524, 13.956], [13.607, 8.045, 2.725], [9.192, 6.379, 7.378], [11.083, 3.537, 8.034], [7.64, 6.453, 10.9]]}}, "structure_relaxed_by_dft": {"cubic_cell_side_angstrom": 14.266, "positions_angstrom": {"Ge": [[13.124, 3.043, 14.261], [7.519, 7.437, 6.408], [12.068, 1.715, 10.252], [0.803, 2.855, 8.564], [8.758, 7.357, 2.944], [5.824, 2.247, 11.464], [0.649, 6.799, 13.243], [7.553, 9.102, 1.638], [1.296, 2.369, 2.975], [5.534, 0.044, 4.748], [9.107, 10.732, 0.587], [5.523, 10.635, 4.179], [8.785, 8.563, 9.153], [5.46, 1.683, 8.03], [8.122, 14.13, 1.232], [13.211, 0.383, 6.469], [13.183, 2.834, 6.912], [5.495, 6.588, 7.634], [8.818, 11.835, 12.647], [2.264, 2.113, 5.308], [12.057, 13.611, 13.615], [11.07, 1.65, 13.775], [5.279, 11.26, 11.76], [9.58, 7.283, 13.884], [9.694, 2.218, 6.739], [8.812, 9.42, 5.663]], "Sb": [[2.021, 7.562, 1.137], [1.992, 7.671, 9.259], [4.781, 6.238, 11.751], [4.665, 0.675, 0.506], [7.757, 3.02, 3.982], [3.834, 9.16, 12.715], [1.733, 4.947, 2.357], [13.631, 11.836, 0.786], [0.898, 9.022, 5.493], [0.816, 2.174, 12.641], [13.749, 3.825, 10.637], [5.557, 12.236, 0.022], [2.025, 5.587, 11.289], [12.688, 8.055, 6.759], [13.234, 5.184, 5.571], [1.589, 13.981, 6.417], [2.931, 3.831, 7.299], [12.052, 13.697, 8.719], [3.05, 10.803, 0.668], [12.866, 10.926, 7.371], [1.612, 6.115, 6.175], [7.54, 5.047, 8.911], [1.527, 9.861, 11.104], [13.12, 5.62, 2.682], [1.752, 0.555, 1.013], [9.675, 13.765, 6.998], [11.498, 13.777, 4.651], [5.402, 5.002, 0.035], [5.84, 10.614, 8.125], [10.421, 6.391, 11.446]], "Se": [[7.008, 0.983, 9.82], [9.552, 1.916, 1.271], [5.221, 8.402, 9.355], [11.068, 12.186, 11.906], [10.107, 12.57, 1.679], [13.156, 2.645, 2.448], [9.538, 5.686, 1.453], [13.719, 7.002, 8.911], [10.462, 8.459, 4.19], [4.463, 12.649, 3.412], [1.618, 0.584, 8.871], [7.341, 3.108, 6.629], [7.841, 0.374, 4.22], [4.456, 2.069, 4.139], [5.369, 13.677, 6.991], [10.266, 3.193, 4.611], [5.256, 9.083, 2.371], [4.189, 11.977, 9.722], [4.079, 0.814, 12.219], [3.158, 3.744, 0.2], [10.792, 8.773, 10.559], [7.019, 3.183, 13.3], [12.487, 11.363, 4.799], [9.796, 10.528, 7.49], [13.863, 8.798, 12.494], [10.888, 9.136, 0.39], [10.145, 2.204, 11.66], [4.453, 9.674, 6.037], [3.301, 5.866, 4.183], [7.167, 6.251, 4.329], [7.797, 13.932, 12.951], [13.618, 0.118, 11.823], [7.818, 11.17, 4.329], [1.384, 12.28, 13.469], [7.274, 8.022, 13.774], [1.286, 10.621, 7.52], [7.538, 10.663, 11.0], [4.966, 4.049, 10.148], [0.595, 13.163, 2.698], [12.884, 5.467, 13.931], [14.15, 8.141, 2.492], [9.476, 6.482, 7.501], [11.172, 3.42, 8.263], [7.854, 6.578, 11.007]]}}, "run_times": ["melt and quench on a learned NEP in LAMMPS, and an anneal on PET-MAD-S 1.6, 6 runs (100 atoms): 958 to 1,286 s each on 4 vCPUs (AMD EPYC).", "r²SCAN+rVV10 relaxation in VASP, 6 runs (100 atoms): 421 to 1,920 s each on 16 vCPUs (AMD EPYC, Intel Xeon).", "r²SCAN response to a field in VASP, 3 runs (100 atoms): 2,240 to 2,737 s each on 16 vCPUs (AMD EPYC).", "r²SCAN+rVV10 force constants in VASP, 3 runs (100 atoms): 397 to 883 s each on 16 vCPUs (AMD EPYC, Intel Xeon).", "r²SCAN+rVV10 elastic constants in VASP, 6 runs (100 atoms): 606 to 1,322 s each on 16 vCPUs (AMD EPYC, Intel Xeon).", "HSE06 levels in VASP, 4 runs (100 atoms): 214 to 328 s each on 16 vCPUs (AMD EPYC).", "r²SCAN optical spectrum in VASP, 4 runs (100 atoms): 341 to 682 s each on 16 vCPUs (AMD EPYC, Intel Xeon).", "r²SCAN response to a field in VASP, with no result: 152 s on 16 vCPUs (AMD EPYC)."]}